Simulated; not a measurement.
{"formula": "Co2Pt", "space_group": "Pnma", "property": "plasma frequency and Fermi velocity", "method": {"name": "r²SCAN", "program": "The DFT code and BoltzTraP2 26.3.1", "known_error": "In our tests on 28 metals, its plasma frequencies missed the measured ones by 13% in the median and were mostly too high, most of all in the magnets Fe and FeSn, at 1.7 and 2.6 times the measured."}, "notes": ["BoltzTraP2 interpolated the bands from 1558 irreducible k-points. The sums over the Fermi surface are at 300 K, without spin–orbit coupling. The plasma frequency is Drude's, unscreened. All electrons are taken to have one mean free path λ, which isn't calculated. Correlations that make electrons heavier are left out.", "These are the figures of the magnetic order that is given, and can change much with that order.", "The remaining notes are on the crystal's structure and ground state.", "r²SCAN puts the magnetic metals Cr, Fe and Co too low in energy beside many of their compounds, so one that has been made can seem unstable, most of all where that element is among its competing phases.", "r²SCAN can give a metal moments that are too large, or that the real one lacks, and can choose the wrong order."], "values": {"plasma_frequency_eV": 5.36, "rms_fermi_velocity_1e5_m_per_s": 4.29, "resistivity_times_mean_free_path_1e-16_ohm_m2": 9.76, "lowest_plasma_frequency_eV": 5.0, "highest_plasma_frequency_eV": 5.77, "resistivity_times_mean_free_path_along_best_axis_1e-16_ohm_m2": 8.3, "resistivity_times_mean_free_path_along_worst_axis_1e-16_ohm_m2": 12.3, "spin_polarisation_of_current_percent": 45}, "structure": {"cell": {"a": 5.188, "b": 3.75, "c": 7.731}, "sites": [["Co", "4c", 0.1098, 0.25, 0.2415], ["Co", "4c", 0.12, 0.25, 0.9198], ["Pt", "4c", 0.1333, 0.25, 0.5884]], "relaxed_in": "r²SCAN", "starting_structure": "a calculated one from the Alexandria database"}, "ground_state": {"method": "r²SCAN", "program": "dft", "energy_above_hull_meV_per_atom": 40, "magnetic_order": "ferromagnetic"}, "notes_on_the_results": {"notes": ["The plasma frequency is 5.77 eV along a, 5.27 along c and 5.00 along b, with a root mean square of 5.36.", "The resistivity times λ is 8.30 × 10⁻¹⁶ Ω m² along a, 9.47 along b and 12.3 along c, with a harmonic mean of 9.76.", "The mean plasma frequency is 4.57 eV for the majority spin and 2.80 eV for the minority spin, which add in squares. In these sums the two spins have 0.11 and 0.64 states per eV and atom, with root-mean-square velocities of 9.72 and 2.42 × 10⁵ m/s. With one relaxation time, the current's spin polarisation is 45%, in favour of the majority spin."]}, "run_times": {"this_property": ["r²SCAN single point with band energies, 15 runs (12 atoms, 600 k-points, spin-polarised): from 30 s (bands at 99 k-points) to 56 s (bands at 311 k-points) on 16 vCPUs (AMD EPYC), summing to 10 min.", "BoltzTraP2, band interpolation and Boltzmann transport, 4 runs (12 atoms): from 42 s (24 bands, 99 irreducible k-points) to 53 s (26 bands, 1,558 irreducible k-points) on 4 vCPUs (AMD EPYC), summing to 3.2 min.", "Together these used 2.9 vCPU-hours."]}}